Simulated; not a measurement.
{"fragment": "HN(CH3)2", "formula": "C2H7N", "face": "θ-CuAl₂(001)", "about": "Part of a network of reactions for the thermal atomic layer deposition of CuAl2 on itself. The slab was cut from the crystal at rev-vdW-DF2's lattice (a = 6.044, c = 4.870 Å), and is 7.1 Å thick, with its lowest 55% of atoms held and Al outermost. In rev-vdW-DF2 it had the lowest surface energy of 29 endings of 9 low-index faces that aren't polar, each in its smallest cell, at chemical potentials midway between those of the film's equilibria with its two neighbouring solids. In rev-vdW-DF2's tests of this slab with Cl, CO and an adatom, a finer k-mesh than the energies' moved an energy of adsorption by up to 0.07 eV (5.8%), a wider cell (where the site was the same) by 0.02 eV (1.8%), and more held layers by 0.10 eV (8.0%), where the percentages are of those energies' mean size. The film is taken to be this form of the crystal, though it may grow in another, or be amorphous.", "method": "Plane-wave PAW DFT. rev-vdW-DF2 made the structures and vibrations, from starts that learned potentials proposed, and r²SCAN+rVV10, optB88-vdW and RPBE are single points on those structures. optB88-vdW is close kin to rev-vdW-DF2, so their agreement shows little, and RPBE has no dispersion, so it binds large fragments too weakly. A star marks what is adsorbed. Each fragment is alone in its cell on a clean face, where a film that grows is crowded and rough. Energies are electronic, with no zero-point energy unless they say so. The slab is Al64Cu24, with its lowest 48 atoms held, in a cell of 1.46 nm² by 25 Å, with a dipole correction. Its k-mesh is 3×3 for structures and 3×3 for energies, which are extrapolated from a Gaussian smearing of 0.2 eV. Each energy had a search for lower electronic states. rev-vdW-DF2's also tested for a magnet, and the other methods have spin only where it found one. Free molecules and solids were relaxed in rev-vdW-DF2 too, in cells and meshes of their own, and each method has one cutoff for them and the slab. Atoms count as bonded within 1.22 times the sum of their covalent radii plus 0.1 Å, and hollows of different stacking aren't told apart. Wavenumbers are with the slab held still, so by the reduced mass the stretch of a bond to one of its atoms is too low, by up to about half where that atom is much the lighter.", "search": "The learned potential PET-MAD relaxed 112 starts, which were made by docking it at random sites. It then tried 64 changes to the lowest. Another learned potential relaxed 144 more starts. DFT relaxed 3 of the proposed structures.", "known_errors": ["Against 9 binding energies of H, O and small molecules on Ru, Rh and Ir, derived from measurements, the mean absolute error was 0.33 eV (29% of the mean size) in rev-vdW-DF2, 0.49 (43%) in r²SCAN+rVV10, 0.33 (29%) in optB88-vdW and 0.29 (25%) in RPBE. In rev-vdW-DF2, all of them were too strong. RPBE's error is mostly that of NH₃ and two alkanes, which it binds too weakly or not at all. In rev-vdW-DF2, 7 differences between them of over 0.2 eV (0.61 on average) were 25% off, and 100% had the right sign. So rev-vdW-DF2 missed our pass mark (0.2 eV and 25%, with differences under 50% off and 85% right in sign). Trends between faces are barely tested. No measured case had a halogen, a precursor or a large ligand, or was on Mo or a compound.", "A random 75 early fragments were searched again, about three times as hard and from another seed. In rev-vdW-DF2 that found a state over 0.1 eV lower (3% of a mean formation energy) in 6 of them, by at most 0.8 eV. The larger ones among them had had about 50 to 65 starts on PET-MAD, where later ones have 112."], "adsorption_energy_eV": {"reaction": "HN(CH3)2(g) → HN(CH3)2*", "rev-vdW-DF2": -1.21, "r²SCAN+rVV10": -1.32, "optB88-vdW": -1.25, "RPBE": -0.56, "range": "0.76 eV, 70% of their mean size (0.11 eV without RPBE)", "signs": "agree"}, "formation_energy_eV": {"reaction": "2 CH4(g) + NH3(g) → HN(CH3)2* + 2 H2(g)", "rev-vdW-DF2": 0.68, "r²SCAN+rVV10": 0.79, "optB88-vdW": 0.63, "RPBE": 1.63, "range": "1.00 eV, 107% of their mean size (0.16 eV without RPBE)", "signs": "agree"}, "desorption": {"about": "Whole, by detailed balance with an ideal gas, assuming that every collision sticks with no barrier, on 15 sites a nm². It may react sooner. The adsorbate's atoms vibrate harmonically on a rigid slab, with imaginary modes and those under 50 cm⁻¹ raised to that, which understates the entropy of what is loosely bound.", "°C": [200, 300, 400], "rev-vdW-DF2_zero_point_change_on_adsorbing_eV": 0.07, "free_energy_of_adsorption_at_10_Pa_eV": {"rev-vdW-DF2": [0.08, 0.33, 0.58], "r²SCAN+rVV10": [-0.02, 0.23, 0.48], "optB88-vdW": [0.05, 0.3, 0.55], "RPBE": [0.74, 0.99, 1.24]}, "log10_rate_constant_per_s": {"rev-vdW-DF2": [5.0, 7.0, 8.4], "r²SCAN+rVV10": [3.8, 6.0, 7.6], "optB88-vdW": [4.6, 6.7, 8.1], "RPBE": [12.0, 12.8, 13.3], "range": [8.2, 6.8, 5.7], "range_without_RPBE": [1.2, 1.0, 0.8]}}, "in_rev-vdW-DF2": {"bonded": "N to 1 Al", "bonds_to_the_slab_Å": {"N5–Al(s)": [2.1]}, "own_bonds_Å": {"C1–N5": 1.48, "N5–C7": 1.48}, "bader_charge_e": -0.13, "bader_charges_e": {"C1": 0.28, "N5": -1.17, "C7": 0.29}, "work_function_eV": {"clean": 4.06, "with_it": 3.41}, "largest_move_of_a_slab_atom_Å": 0.25, "wavenumbers_cm-1": "56 76 81 180 208 223 236 368 422 870 987 996 1039 1095 1190 1221 1380 1394 1408 1427 1441 1445 1449 2928 2929 3002 3003 3022 3025 3181", "poses_and_their_eV_above_it_on_the_structures_mesh": [["N to 1 Al", 0.0], ["N to 1 Al", 0.1]], "structure_Å": "C1 0.00 0.00 2.97; H2 0.26 0.22 4.02; H3 -0.33 0.92 2.47; H4 -0.82 -0.73 2.95; N5 1.16 -0.57 2.25; H6 1.89 0.16 2.18; C7 1.73 -1.73 2.98; H8 2.65 -2.06 2.47; H9 1.00 -2.55 2.95; H10 1.95 -1.47 4.02; Al(s) 0.78 -0.95 0.23"}, "run_times": ["a search for a fragment's poses with the learned potential PET-MAD (98 atoms): 626 s on 16 vCPUs (AMD EPYC).", "relaxations with a learned potential, and not DFT (98 atoms): 19 s on one shared H100.", "rev-vdW-DF2 relaxation of a slab, 4 runs (88 to 98 atoms): 45 to 192 s each on 16 vCPUs (AMD EPYC).", "rev-vdW-DF2 single point on a slab, with a search for lower electronic states, 3 runs (88 to 98 atoms): 29 to 349 s each on 16 vCPUs (AMD EPYC).", "r²SCAN+rVV10 single point on a slab, with a search for lower electronic states, 2 runs (88 to 98 atoms): 112 to 169 s each on 16 vCPUs (AMD EPYC).", "optB88-vdW single point on a slab, with a search for lower electronic states, 2 runs (88 to 98 atoms): 32 to 58 s each on 16 vCPUs (AMD EPYC).", "RPBE single point on a slab, with a search for lower electronic states, 2 runs (88 to 98 atoms): 34 to 43 s each on 16 vCPUs (AMD EPYC).", "rev-vdW-DF2 force constants of an adsorbate by finite differences in the DFT code, 2 runs (98 atoms): 896 to 1,146 s each on 16 vCPUs (AMD EPYC)."]}